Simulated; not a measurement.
{"step": "SiI3OCH(CH2N(CH3)2)(CH3)* → dmap* + SiI3*", "abbreviations": {"dmap": "1-dimethylamino-2-propoxide, C5H12NO"}, "face": "NiSi₂(111)", "about": "Part of a network of reactions for the thermal atomic layer deposition of NiSi2 on itself. In rev-vdW-DF2 it had the lowest surface energy of 18 endings of 9 low-index faces that aren't polar, each in its smallest cell, at chemical potentials midway between those of the film's equilibria with its two neighbouring solids. In rev-vdW-DF2's tests of this slab with Cl, CO and an adatom, a finer k-mesh than the energies' moved an energy of adsorption by up to 0.02 eV (2.5%), a wider cell (where the site was the same) by 0.009 eV (1.1%), and more held layers by 0.01 eV (1.2%), where the percentages are of those energies' mean size.", "method": "Plane-wave PAW DFT in our DFT code. rev-vdW-DF2 made the structures and vibrations, from starts that learned potentials proposed, and r²SCAN+rVV10, optB88-vdW and RPBE are single points on those structures. optB88-vdW is close kin to rev-vdW-DF2, so their agreement shows little, and RPBE has no dispersion, so it binds large fragments too weakly. A star marks what is adsorbed. Each fragment is alone in its cell on a clean face, where a film that grows is crowded and rough. Energies are electronic, with no zero-point energy unless they say so. The slab is Ni48Si96, with its lowest 72 atoms held, in a cell of 1.54 nm² by 30 Å, with a dipole correction. Its k-mesh is 2×2 shifted for structures and 2×2 shifted for energies, which are extrapolated from a Gaussian smearing of 0.2 eV. Each energy had a search for lower electronic states. rev-vdW-DF2's also tested for a magnet, and the other methods have spin only where it found one. Wavenumbers are with the slab held still, so by the reduced mass the stretch of a bond to one of its atoms is too low, by up to about half where that atom is much the lighter. Reactants and products are each at their lowest found, and apart, from runs that aren't among those timed here. For a metal complex that any cycle doses, a whole silane, H2, O2, O3 and N2O, that is only among the forms in which it lands from the gas. Free molecules and solids were relaxed in rev-vdW-DF2 too, in cells and meshes of their own, and each method has one cutoff for them and the slab. Atoms count as bonded within 1.22 times the sum of their covalent radii plus 0.1 Å, and hollows of different stacking aren't told apart.", "search": "The learned potential PET-MAD began 18 scans and 40 guesses with the bonds half made, and refined the lowest, which it also tried at 24 other places. Another learned potential climbed from 32 copies of the lowest tops. DFT tried 2 of the lowest paths, and a lower one may exist. Moves between sites and conformers are taken to be faster than the step. One calculator jumped between all these structures, which is the likely cause of any warning on its trajectory's energy.", "known_errors": ["Against 15 barriers of small molecules on Ru, Rh, Ir and NiAl, derived from measurements (three are those of functionals that match molecular beams, one of them RPBE), the mean absolute error was 0.41 eV (46% of the mean size) in rev-vdW-DF2, 0.50 (55%) in r²SCAN+rVV10, 0.35 (39%) in optB88-vdW and 0.16 (18%) in RPBE. On average rev-vdW-DF2 put the 7 from the gas 0.56 eV (77%) too low, the 5 splittings on the surface 0.29 eV (31%) too low and the 3 recombinations 0.28 eV (22%) too high. In rev-vdW-DF2, 29 differences between them of over 0.2 eV (0.87 on average) were 58% off, and 86% had the right sign. So rev-vdW-DF2 missed our pass mark (0.2 eV and 25%, with differences under 50% off and 85% right in sign). RPBE met it. Trends between faces are barely tested. No measured case had a halogen, a precursor or a large ligand, or was on Mo or a silicide.", "A random 162 steps were searched again on PET-MAD alone, about three times as hard and from another seed. In rev-vdW-DF2 its top was over 0.1 eV lower (about 14% of a typical barrier) in 24, and that much higher in 11. Only 10 of the lower ones were converged saddles that lead to the products, and those were at most 0.5 eV lower.", "As a test of the program alone, VASP made r²SCAN+rVV10 single points on the same structures for 1099 steps of smaller fragments without spin. Its barriers differed from our DFT code's by a mean 0.004 eV (0.6% of their mean size), and by at most 0.03."], "outcome": "On the lowest proposed path DFT couldn't converge this step's saddle, so the barrier is only an estimate, which may be too high or too low. The top is no stationary point: DFT relaxed it with its reacting coordinates held where PET-MAD's path was highest, and with springs on any other bond within the adsorbate that was about to part. ", "reaction_energy_eV": {"rev-vdW-DF2": -1.04, "r²SCAN+rVV10": -1.13, "optB88-vdW": -1.01, "RPBE": -0.94, "range": "0.19 eV, 18% of their mean size (0.12 eV without RPBE)", "signs": "agree"}, "in_rev-vdW-DF2": {"apart": {"SiI3OCH(CH2N(CH3)2)(CH3)*": "N to 1 Si", "dmap*": "O to 1 Si; N to 1 Si", "SiI3*": "Si to 1 Si"}, "at_the_top": {"bonds_to_the_slab_Å": {"N10–Si(s)": [2.1], "O19–Si(s)": [1.87], "Si20–Si(s)": [2.91], "I21–Si(s)": [2.63], "I22–Si(s)": [2.75]}, "own_bonds_Å": {"C1–C5": 1.52, "C5–C7": 1.52, "C7–N10": 1.51, "N10–C11": 1.49, "N10–C15": 1.48, "C5–O19": 1.49, "O19–Si20": 1.92, "Si20–I21": 3.01, "Si20–I22": 2.82, "Si20–I23": 2.64}, "bader_charge_e": -1.09, "bader_charges_e": {"C1": 0.02, "C5": 0.39, "C7": 0.24, "N10": -1.09, "C11": 0.26, "C15": 0.28, "O19": -1.39, "Si20": 0.97, "I21": -0.39, "I22": -0.34, "I23": -0.44}, "work_function_eV": {"clean": 4.74, "with_it": 4.39}, "largest_move_of_a_slab_atom_Å": 0.16, "wavenumbers_cm-1": "14 23 32 38 46 66 68 71 87 90 91 118 134 155 168 190 202 217 224 228 257 275 303 317 341 366 434 474 488 540 722 779 874 894 968 993 1011 1071 1078 1117 1156 1161 1213 1269 1300 1353 1356 1369 1382 1404 1416 1424 1430 1433 1439 1445 1451 2887 2930 2939 2944 2952 2969 3010 3010 3020 3032 3034 3049"}}, "notes": ["SiI3OCH(CH2N(CH3)2)(CH3)* is taken as it lands from the gas, with no full bond from its Si to the slab. A form with one may be much lower, and may be the one in which it lands on another face.", "Whatever has over nine atoms other than H is in a wider cell than the rest. Each energy is taken against its own cell's clean slab.", "In RPBE the reactant lies above the free molecule at this structure, so that method's rates here mean little."], "run_times": ["a search for a fragment's poses with the learned potential PET-MAD (167 atoms): 2,533 s on 16 vCPUs (AMD EPYC).", "a search for a step's saddles with the learned potential PET-MAD (167 atoms): 6,773 s on 16 vCPUs (Intel Xeon).", "rev-vdW-DF2 search for a saddle and its ends in our DFT code, with the learned potential PET-MAD choosing the steps, 2 runs (167 atoms): 1,126 to 2,891 s each on 16 vCPUs (AMD EPYC, Intel Xeon).", "rev-vdW-DF2 relaxation of a slab in our DFT code (144 atoms): 56 s on 16 vCPUs (AMD EPYC).", "rev-vdW-DF2 single point on a slab in our DFT code, with a search for lower electronic states, 3 runs (144 to 167 atoms): 43 to 1,743 s each on 16 vCPUs (AMD EPYC, Intel Xeon).", "r²SCAN+rVV10 single point on a slab in our DFT code, with a search for lower electronic states, 2 runs (144 to 167 atoms): 229 to 614 s each on 16 vCPUs (AMD EPYC, Intel Xeon).", "optB88-vdW single point on a slab in our DFT code, with a search for lower electronic states, 2 runs (144 to 167 atoms): 49 to 137 s each on 16 vCPUs (AMD EPYC, Intel Xeon).", "RPBE single point on a slab in our DFT code, with a search for lower electronic states, 2 runs (144 to 167 atoms): 35 to 67 s each on 16 vCPUs (AMD EPYC, Intel Xeon).", "searches for saddles and their ends with a learned potential, and not DFT (167 atoms): 33 s on one shared H100.", "rev-vdW-DF2 force constants of an adsorbate by finite differences in our DFT code, 4 runs (167 atoms): 1,248 to 1,899 s each on 16 vCPUs (AMD EPYC, Intel Xeon)."]}